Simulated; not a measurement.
{"formula": "TlUWO6", "space_group": "Imma", "property": "effective masses", "method": {"name": "r²SCAN+U without spin–orbit coupling or phonons, as the bare bands' conductivity masses, averaged over each edge's carriers at 300 K", "program": "The DFT code and BoltzTraP2 26.3.1"}, "notes": ["A carrier's mass is the harmonic mean over directions.", "The distance to the next band is the least at one k-point, among the states within 0.1 eV of the edge.", "The moments are held in their order, which a real crystal may have lost at 300 K. Another order, even of nearly the same energy, can halve or double a heavy mass.", "Values are capped at 50 mₑ. A heavier mass is only rough, and the interpolation's noise can make it far too light.", "These masses can depend strongly on the U, and with the same U two codes differed by a quarter in one of our tests. Real carriers in such a crystal may hop as small polarons, which are left out.", "In reality an actinide's 5f bands are much changed by spin–orbit coupling and by correlation, which are left out, so the figures for any edge that is made of them are only a rough guide.", "The remaining notes are on the crystal's structure and ground state.", "The ground state's moments on uranium are the spins alone, without the orbital moments that spin–orbit coupling brings. The real moments on uranium, and their order, may be quite different, or they may vanish.", "In our tests on UO₂, CeO₂ and CeF₃, the gap in r²SCAN+U was about 1 to 3 eV too narrow (against the measured gaps in Chen and Kaltsoyannis, J. Phys. Chem. C 126, 11426, 2022; Lukens et al., Chemical Science, 2023; and Itoh et al., Journal of Luminescence, 2009).", "With spin–orbit coupling a gap in r²SCAN+U is usually too narrow, so it needn't be nearer the real one than the gap without.", "r²SCAN+U can choose the wrong magnetic order, or give one to a crystal that really has none."], "caution": "Some of these results are doubtful; see the notes after them.", "structure": {"cell": {"a": 7.372, "b": 7.77, "c": 10.918}, "sites": [["Tl", "4e", 0, 0.25, 0.6718], ["U", "4a", 0, 0, 0], ["W", "4c", 0.25, 0.25, 0.25], ["O", "4e", 0, 0.25, 0.2965], ["O", "4e", 0, 0.25, 0.9171], ["O", "16j", 0.2009, 0.0745, 0.1323]], "relaxed_in": "r²SCAN+U (U = 1 eV on uranium and 3 eV on W)", "starting_structure": "a calculated one from the Alexandria database"}, "values": {"electron_mass_mₑ": 1.0, "electron_masses_by_direction_mₑ": {"along a": 0.67, "along c": 1.0, "along b": 1.9}, "electron_density_of_states_mass_mₑ": 2.8, "effective_density_of_conduction_states_at_300_K_per_cm3": 1.2e+20, "distance_to_the_next_conduction_band_of_its_spin_eV": 0.0, "hole_mass_mₑ": "over 50", "hole_masses_by_direction_mₑ": {"along a": "over 50", "along c": "over 50", "along b": "over 50"}, "hole_density_of_states_mass_mₑ": 29, "effective_density_of_valence_states_at_300_K_per_cm3": 4e+21, "distance_to_the_next_valence_band_of_its_spin_eV": 0.0}, "ground_state": {"method": "r²SCAN+U", "program": "dft", "energy_above_hull_meV_per_atom": 48, "magnetic_order": "antiferromagnetic"}, "notes_on_the_results": {"notes": ["Holes: 360 mₑ along a, 1300 along c and 3600 along b, with a harmonic mean of 780. Their density-of-states mass, with all bands and valleys, is 29.4 mₑ. At the edge's own wavevector, the next band of its spin lies 0.01 eV lower. Among the states within 0.1 eV of the edge, that vertical distance falls to zero.", "The magnetic cell is twice as large as the crystal's primitive cell. That folds the bands, so the next band can be the same one, brought from another wavevector.", "The remaining notes are on the crystal's structure and ground state.", "The ground state's band edges weren't searched for again with spin–orbit coupling, so its gap with that may be too wide."], "on_the_method": {"known_error": "We have no test on magnets or on bands as narrow as its holes', whose masses depend strongly on the functional and the U, and whose real carriers often hop as small polarons."}}, "run_times": {"this_property": ["r²SCAN+U single point with band energies, 6 runs (36 atoms, 64 k-points, spin-polarised): from 1.8 min (bands at 24 k-points) to 11 min (bands at 252 k-points) on 16 vCPUs (Intel Xeon), summing to 37 min.", "BoltzTraP2, band interpolation and Boltzmann transport (36 atoms, 12 bands, 509 irreducible k-points): 9 s on 4 vCPUs (Intel Xeon).", "Together these used 9.9 vCPU-hours."]}}